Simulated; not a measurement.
{"formula": "C15H11N3O3", "space_group": "P-1", "property": "relaxed structure and formation energy", "method": {"name": "r²SCAN+rVV10", "program": "dft", "known_error": "On molecular and organic crystals with hydrogen in our tests, none with a Hubbard U, it put 14 formation energies 0.1 eV per atom below their measured enthalpies, and made volumes 5% too small, on average. Its competing phases and elements may have used any of our builds. Put on one zero, their energies agreed within 0.13 meV per atom in nine of ten, but about one magnetic run in fifty ended in another state."}, "notes": ["The hull is built from a list of measured and predicted phases of these elements, in the same method. Most of those were relaxed by a learned potential and then loosely by DFT, which in a few left the potential's cell as it was.", "The formation energy leaves out zero-point energy, which matters with so much hydrogen.", "The cohesive energy is relative to free atoms, and not to free molecules.", "An organic compound can lie far above the hull and still keep, since its bonds change only over high barriers.", "The groups are judged by their atoms' distances, and leave out bonds to metals.", "A label such as C1 counts that element's sites, in the structure's order.", "The formation energy is relative to graphite, H₂ molecules, O₂ molecules and N₂ molecules.", "Our list of phases has no other structure of this formula, so none was compared."], "caution": "Some of these results are doubtful; see the notes after them.", "structure": {"cell": {"a": 7.335, "b": 8.144, "c": 11.7, "alpha": 91.83, "beta": 107.41, "gamma": 113.01}, "sites": [["C", "2i", 0.0772, 0.3084, 0.4927], ["C", "2i", 0.1426, 0.3332, 0.6175], ["C", "2i", 0.1766, 0.0244, 0.8705], ["C", "2i", 0.1842, 0.4515, 0.4402], ["C", "2i", 0.2289, 0.0081, 0.0025], ["C", "2i", 0.2447, 0.7099, 0.9575], ["C", "2i", 0.2466, 0.8401, 0.0394], ["C", "2i", 0.2558, 0.5529, 0.9945], ["C", "2i", 0.2629, 0.813, 0.1588], ["C", "2i", 0.2682, 0.5235, 0.112], ["C", "2i", 0.2751, 0.6557, 0.1935], ["C", "2i", 0.3096, 0.4956, 0.6891], ["C", "2i", 0.352, 0.6151, 0.5121], ["C", "2i", 0.4129, 0.7179, 0.4252], ["C", "2i", 0.4166, 0.6376, 0.6392], ["H", "2i", 0.0518, 0.8147, 0.5629], ["H", "2i", 0.0421, 0.9034, 0.8134], ["H", "2i", 0.0635, 0.2256, 0.6611], ["H", "2i", 0.143, 0.1427, 0.8579], ["H", "2i", 0.2308, 0.7294, 0.8647], ["H", "2i", 0.2509, 0.4493, 0.9318], ["H", "2i", 0.2648, 0.9143, 0.222], ["H", "2i", 0.271, 0.3989, 0.1397], ["H", "2i", 0.31, 0.0413, 0.8408], ["H", "2i", 0.3563, 0.5098, 0.7871], ["H", "2i", 0.4563, 0.2396, 0.304], ["O", "2i", 0.2567, 0.1293, 0.0792], ["O", "2i", 0.3077, 0.0459, 0.447], ["O", "2i", 0.3607, 0.0567, 0.6412], ["N", "2i", 0.1454, 0.4559, 0.3201], ["N", "2i", 0.2828, 0.617, 0.3126], ["N", "2i", 0.41, 0.1185, 0.5545]], "relaxed_in": "r²SCAN+rVV10", "before_relaxation": {"source": "a measured one from the Crystallography Open Database", "space_group": "P-1", "cell": {"a": 7.805, "b": 8.261, "c": 11.869, "alpha": 91.06, "beta": 108.89, "gamma": 113.92}, "sites": [["C", "2i", 0.0803, 0.3221, 0.4845], ["C", "2i", 0.1436, 0.3447, 0.6064], ["C", "2i", 0.1834, 0.0378, 0.8731], ["C", "2i", 0.1899, 0.4603, 0.433], ["C", "2i", 0.2338, 0.0144, 0.0036], ["C", "2i", 0.2428, 0.72, 0.9573], ["C", "2i", 0.2497, 0.8472, 0.0384], ["C", "2i", 0.2539, 0.565, 0.9919], ["C", "2i", 0.2694, 0.8177, 0.1561], ["C", "2i", 0.2714, 0.5345, 0.1082], ["C", "2i", 0.2809, 0.6623, 0.1888], ["C", "2i", 0.3114, 0.501, 0.6796], ["C", "2i", 0.3573, 0.6177, 0.5053], ["C", "2i", 0.4177, 0.7164, 0.4216], ["C", "2i", 0.4203, 0.6373, 0.632], ["H", "2i", 0.0314, 0.7807, 0.5632], ["H", "2i", 0.0539, 0.9421, 0.825], ["H", "2i", 0.0752, 0.2549, 0.6434], ["H", "2i", 0.1789, 0.1509, 0.865], ["H", "2i", 0.2291, 0.739, 0.8786], ["H", "2i", 0.2499, 0.4804, 0.9372], ["H", "2i", 0.2755, 0.9018, 0.212], ["H", "2i", 0.2767, 0.4293, 0.1316], ["H", "2i", 0.2833, 0.0319, 0.8444], ["H", "2i", 0.35, 0.5115, 0.7638], ["H", "2i", 0.4686, 0.2601, 0.3181], ["O", "2i", 0.2607, 0.1307, 0.08], ["O", "2i", 0.3098, 0.0455, 0.4496], ["O", "2i", 0.3558, 0.0615, 0.641], ["N", "2i", 0.1487, 0.4635, 0.313], ["N", "2i", 0.2919, 0.6226, 0.3081], ["N", "2i", 0.4061, 0.1197, 0.5567]]}}, "values": {"formation_energy_eV_per_atom": -0.044, "energy_above_hull_meV_per_atom": 355, "cohesive_energy_eV_per_atom": 5.18, "band_gap_eV": 1.94, "gap_is_direct": false, "least_direct_gap_eV": 2.04, "density_g_per_cm3": 1.54, "volume_Å3_per_atom": 9.45, "magnetic_order": "none", "covalent_groups_of_non_metals_per_formula_unit": {"C15H11N3O3": 1}, "dimensions_of_bonding": 0, "is_polar": false, "nearest_neighbours_Å": {"C–H": 1.08, "C–O": 1.22, "O–N": 1.23, "N–N": 1.33, "C–N": 1.35, "C–C": 1.37}, "neighbours": {"C1, C2, C6, C8, C9, C10, C12 and C15": "1 H at 1.08 Å and 2 C at 1.37 to 1.41 Å (C–C–C 117 to 123°)", "C3": "3 H at 1.09 Å and 1 C at 1.50 Å", "C4 and C11": "1 N at 1.35 to 1.43 Å and 2 C at 1.38 to 1.42 Å", "C5": "1 O at 1.22 Å and 2 C at 1.49 and 1.50 Å", "C7 and C13": "3 C at 1.40 to 1.49 Å", "C14": "2 N at 1.37 and 1.40 Å and 1 C at 1.40 Å", "H1, H2, H3, H4, H5, H6, H7, H8, H9, H10 and H11": "1 C at 1.08 to 1.09 Å", "O1": "1 C at 1.22 Å", "O2 and O3": "1 N at 1.23 to 1.24 Å", "N1": "1 N at 1.33 Å and 1 C at 1.35 Å (N–N–C 106°)", "N2": "1 N at 1.33 Å and 2 C at 1.37 and 1.43 Å", "N3": "2 O at 1.23 and 1.24 Å (124° apart) and 1 C at 1.40 Å"}, "lowest_mixture_of_other_formulas": [{"formula": "C", "share_of_atoms": 0.438}, {"formula": "NH4CH2O2N", "space_group": "Ibam", "share_of_atoms": 0.344, "formation_energy_eV_per_atom": -0.731, "structure_is_from": "the Materials Project"}, {"formula": "NH3·H2O", "space_group": "Pbca", "share_of_atoms": 0.219, "formation_energy_eV_per_atom": -0.675}], "energy_above_that_mixture_meV_per_atom": 355}, "measured": ["Measured at an unlisted temperature: a = 7.805 Å, b = 8.261 Å, c = 11.869 Å, α = 91.06°, β = 108.89° and γ = 113.92° (Murugan et al., Organic & biomolecular chemistry, 2018; COD 7156307). The relaxed volume is 7.2% smaller. In the measured cell, the relaxed fractional coordinates put every atom but H within 0.17 Å of its measured place, and every H within 0.33 Å. A measured place of H is often rough, above all where it was found with X-rays, which hardly see H and put it too near the atom that it is bonded to."], "notes_on_the_results": {"notes": ["DFT reaches this structure both by itself and after a learned potential has taken the relaxation's first steps. No distortion of lower symmetry was looked for, except any that an order of spins or orbitals brings, so the crystal may be unstable against one.", "Its volume ends 7% smaller and its cell's a ends 6% shorter than in the measured structure from which it began. The calculation leaves out thermal and zero-point expansion.", "The strongest bonds, judged by their lengths, form separate C₁₅H₁₁O₃N₃ groups, and the shortest contact between those is H–H at 2.06 Å. Between atoms other than H it is O–N at 2.88 Å.", "No moments survive from a start with parallel spins.", "The band gap is indirect, from the zone-boundary point k = (0.5, −0.5, 0) to the zone-boundary point k = (0.5, 0, −0.5). The least direct gap lies at a point near k = (−0.52, 0.29, 0.27). Here k is in the reciprocal axes of the conventional cell.", "In our tests on crystals of molecules, so narrow a gap in r²SCAN+rVV10 was typically 25 to 40% narrower than HSE06's, which may itself be too narrow."]}, "run_times": {"relaxation_and_ground_state": ["The learned potential PET-MAD, first guess at the structure, which DFT may not use (64 atoms): 51 s on 4 vCPUs (AMD EPYC).", "r²SCAN+rVV10 single point, 2 runs (64 atoms, 18 k-points, spin-polarised): 23 to 26 s each on 16 vCPUs (Intel Xeon).", "r²SCAN+rVV10 relaxation, 5 runs (64 atoms): from 5 s (12 k-points, 2 steps) to 80 s (18 k-points, 15 steps) on 16 vCPUs, summing to 3.2 min.", "r²SCAN+rVV10 single point with band energies, 3 runs (64 atoms, 18 k-points): from 8 s (bands at 15 k-points) to 38 s (bands at 90 k-points) on 16 vCPUs, summing to 61 s.", "Together these used 83 vCPU-minutes."]}}